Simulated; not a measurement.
{"formula": "YPtAg2", "space_group": "I4/mmm", "property": "relaxed structure and formation energy", "method": {"name": "r²SCAN", "program": "our DFT code", "known_error": "On alloys and other crystals with few anions or none in our tests, it missed measured formation enthalpies by 0.05 eV per atom and volumes by 1.5% on average. Its competing phases and elements may have used any of our builds. Put on one zero, their energies agreed within 0.13 meV per atom in nine of ten, but about one magnetic run in fifty ended in another state."}, "notes": ["A learned potential took the relaxation's first steps, and DFT finished it. No distortion of lower symmetry was looked for, except any that an order of spins or orbitals brings, so the crystal may be unstable against one.", "The values with spin–orbit coupling rest on a further run, with no atom moved. All the others leave it out. In our tests on six compounds, our DFT code and VASP differed by 0.01 eV per atom on average in the coupling's effect on the formation energy.", "The hull is built from a list of measured and predicted phases of these elements, in the same method. Most of those were relaxed by a learned potential and then loosely by DFT, which in a few left the potential's cell as it was.", "In our tests the cohesive energies of 22 transition metals missed by 0.4 eV per atom on average, and a compound carries its elements' errors in proportion.", "The states at the Fermi level are averaged over about 0.1 eV.", "The formation energy is relative to hcp Y (ferromagnetic in r²SCAN, unlike the real metal; the moments lower that metal by about 40 meV per Y atom), fcc Pt and fcc Ag.", "Our list of phases has no other structure of this formula, so none was compared."], "values": {"formation_energy_eV_per_atom": -0.591, "energy_above_hull_meV_per_atom": 85, "cohesive_energy_eV_per_atom": 4.48, "band_gap_eV": 0.0, "states_at_fermi_level_per_eV_per_atom": 0.3, "unenhanced_sommerfeld_coefficient_mJ_per_K2_per_mol_of_atoms": 0.71, "density_g_per_cm3": 11.01, "volume_Å3_per_atom": 18.84, "magnetic_order": "none", "formation_energy_with_spin_orbit_eV_per_atom": -0.57, "band_gap_with_spin_orbit_eV": 0.0, "states_at_fermi_level_with_spin_orbit_per_eV_per_atom": 0.32, "dimensions_of_bonding": 3, "is_polar": false, "nearest_neighbours_Å": {"Ag–Ag": 2.86, "Y–Pt": 2.86}, "neighbours": {"Y": "4 Pt at 2.86 Å and 8 Ag at 3.06 Å [cuboctahedron]", "Pt": "4 Y at 2.86 Å and 8 Ag at 3.06 Å [cuboctahedron]", "Ag": "4 Ag at 2.86 Å, 4 Y at 3.06 Å and 4 Pt at 3.06 Å [cuboctahedron]"}, "lowest_mixture_of_other_formulas": [{"formula": "YPt", "space_group": "Pnma", "share_of_atoms": 0.5, "formation_energy_eV_per_atom": -1.351, "structure_is_from": "the Materials Project"}, {"formula": "Ag", "share_of_atoms": 0.5}], "energy_above_that_mixture_meV_per_atom": 85}, "structure": {"cell": {"a": 4.05, "c": 9.191}, "sites": [["Y", "2a", 0, 0, 0], ["Pt", "2b", 0, 0, 0.5], ["Ag", "4d", 0, 0.5, 0.25]], "relaxed_in": "r²SCAN", "before_relaxation": {"source": "a calculated one from the Alexandria database", "space_group": "I4/mmm", "cell": {"a": 4.093, "c": 9.228}, "sites": [["Y", "2a", 0, 0, 0], ["Pt", "2b", 0, 0, 0.5], ["Ag", "4d", 0, 0.5, 0.25]]}}, "notes_on_the_results": {"notes": ["No lower state came from starting with parallel spins."]}, "run_times": {"relaxation_and_ground_state": ["The learned potential PET-MAD, first guess at the structure, which DFT may not use (4 atoms): 11 s on 4 vCPUs (AMD EPYC).", "Our DFT code, r²SCAN single point, 4 runs (4 atoms): from 6 s (128 k-points, spin-polarised) to 8 s (400 k-points, spin-polarised, light settings) on 4 vCPUs (AMD EPYC), summing to 26 s.", "Our DFT code, r²SCAN relaxation (4 atoms, 512 k-points, 5 steps): 11 s on 4 vCPUs (AMD EPYC).", "Our DFT code, r²SCAN relaxation (4 atoms, 3,200 k-points, 5 steps): 8 s on 16 vCPUs (AMD EPYC).", "Our DFT code, r²SCAN single point with band energies (4 atoms, 600 k-points, bands at 284 k-points): 10 s on 4 vCPUs (AMD EPYC).", "Our DFT code, r²SCAN single point with density of states (4 atoms, 2,025 k-points): 13 s on 4 vCPUs (AMD EPYC).", "Our DFT code, r²SCAN+SOC single point with density of states (4 atoms, 2,025 k-points): 15 s on 16 vCPUs (AMD EPYC).", "Together these used 11 vCPU-minutes."]}}